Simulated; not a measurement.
{"what": "The passage of one Ti atom through monolayer 1H-MoS₂ with two S vacancies, one in each face and as close as they can be, at 6% biaxial tension.", "series": ["Metals through monolayer 1H-MoS₂ with two S vacancies, one in each face and as close as they can be, at 6% biaxial tension (the metal changes)", "Ti through monolayer 1H-MoS₂ with two S vacancies, one in each face and as close as they can be, under biaxial tension (the strain changes)"], "method": "Plane-wave PAW DFT in our DFT code, with a smooth cutoff about 450 eV, Gaussian smearing of 0.01 eV, a dipole correction and a search for lower electronic states at each minimum and top. Structures, and every value that names no other method, are from r²SCAN+rVV10 on Γ alone, at its own lattice constant. The values of HSE06+rVV10, rev-vdW-DF2, RPBE are single points at those structures, and not their own minima or saddles. HSE06's rVV10 has our DFT code's own fitted damping. RPBE has no dispersion. Each value under energies includes the change that r²SCAN+rVV10 gave on a Γ-centred 3×3 k-mesh. The periodic cell is neutral, with one guest, and the sheet free-standing, with no substrate, metal film or field. Energies are static, with no zero-point or thermal terms, and with collinear spin and no spin–orbit coupling.", "search": "The learned potential PET-MAD-S 1.6 proposed the structures: it dropped the atom on up to ten spots of each face (or of one, where they're alike) and put it at 16 random places in the sheet, all within 2.5 Å of the defect's middle, and relaxed 10 ways through, of which 3 had their minima relaxed in DFT. The minima and tops given here were then relaxed in r²SCAN+rVV10, with every atom free and the cell fixed, the tops by a climbing elastic band. The atom was also dropped into the widest channel in r²SCAN+rVV10 itself. The path is the lowest over all those hops, which may be joined through copies by symmetry. Hops that looked far lower than the highest weren't climbed. No path was tried on which the atom stays behind in place of one of the sheet's, so a lower route may exist. The landings and the path were chosen on the coarser k-mesh. In choosing the deepest minimum, one more within 0.15 eV of the lowest was also compared on the finer one.", "lab_check": "The barriers are unchecked, as we found no measured one for a metal's passage through a known opening. Against related measurements, mostly on supported sheets or bulk crystals, r²SCAN+rVV10 missed two of our marks. Taking a top under the free atom's energy plus 0.3 eV as passable, it gave 4 of 5 reported outcomes (3 of them inferred with DFT's help), but not the only one that was blocked, Au at bilayer silica. For K on graphene it gave a binding 46% (0.46 eV) stronger, and a height just over 7% lower, than those on graphite, against marks of 25% and 7%. It met our marks on 6 bond lengths in graphene's holes (1.2% off on average; 4 are EXAFS fits of N-doped carbon powders) and on adatoms' sites and magnetism (5 of 6 right, but not Co's site).", "known_errors": "The search can miss a lower path or minimum. A second one, with other random starts and twice the effort, moved 5 of 58 random cases' barriers by over 0.1 eV: one down by 0.4 eV (53%), and four up by 8 to 14%. Another learned potential led DFT to a barrier over 0.1 eV lower in 2 of 27 (by 4 to 5%), and to such a deeper minimum in 1 of 28 (by 7% of its binding). Cells about twice as large moved 10 barriers by 0.05 eV on average (1.5% of their mean, but 45% of the smallest), and their binding energies by up to 7%, though the cases that depend most on the k-mesh weren't among them. In 4 cases VASP, on the same structures, differed by up to 0.02 eV in the barrier (at most 8%) and up to 0.13 eV in the binding energy (29% of that one).", "definitions": "A minimum counts if the guest has pulled none of the sheet's atoms from its place and lies within 3.3 Å of the defect's axis, or else only where no other was found. A landing is the lowest such one that an atom dropped from that side relaxed into, which can lie within the sheet, or at which the proposed paths stopped at over 2.1 Å from the middle on that side, if the way from there has the same top. A barrier is the path's top over that landing, so it leaves out the energy to get away again afterwards. The binding energy is the free atom's and the empty sheet's, less that of the deepest minimum that counts, which needn't lie on the path. A height is over the sheet's middle plane, as that lies about the atom. The solid metal is hcp Ti.", "doubts": ["Some of these results are doubtful; see the notes after them."], "empty_sheet": {"cell": "Mo27S52", "unstrained_lattice_constant_A": 3.172, "faces_are_alike": true, "widest_straight_channel_radius_to_the_nuclei_A": 1.88, "cell_moment_muB": {"r²SCAN+rVV10": 0.0, "HSE06+rVV10": 0.0, "rev-vdW-DF2": 0.0, "RPBE": 0.0}, "highest_filled_and_lowest_empty_level_from_the_upper_vacuum_eV": {"r²SCAN+rVV10": [-5.77, -5.45], "HSE06+rVV10": [-6.1, -5.48]}, "about": "This is the lowest form that was found from starts near the plain cut. One whose atoms have hopped to other sites could be lower.", "largest_move_as_the_opening_relaxed_A": 0.12}, "free_atom_moment_muB": {"r²SCAN+rVV10": 4.0, "HSE06+rVV10": 2.0, "rev-vdW-DF2": 3.47, "RPBE": 3.67}, "outcome": "In r²SCAN+rVV10 the cell's moment is 0 μB at the upper landing and 2 at the top, so the barrier assumes that the spin changes freely on the way. In r²SCAN+rVV10 the opening holds the atom 2.4 eV more tightly than the perfect sheet does, so getting away costs more than passing.", "energies": {"barrier_from_above_eV": {"r²SCAN+rVV10": 1.14, "HSE06+rVV10": 1.12, "rev-vdW-DF2": 0.88, "RPBE": 1.2}, "binding_energy_eV": {"r²SCAN+rVV10": 5.82, "HSE06+rVV10": 6.3, "rev-vdW-DF2": 5.7, "RPBE": 5.01}, "top_over_the_free_atom_eV": {"r²SCAN+rVV10": -4.68, "HSE06+rVV10": -5.17, "rev-vdW-DF2": -4.82, "RPBE": -3.81}, "deepest_minimum_over_the_solid_metal_eV": {"r²SCAN+rVV10": -0.95}, "top_over_the_solid_metal_eV": {"r²SCAN+rVV10": 0.19}, "deepest_minimum_over_an_adatom_on_the_perfect_sheet_eV": {"r²SCAN+rVV10": -2.39, "HSE06+rVV10": -2.56, "rev-vdW-DF2": -2.39, "RPBE": -2.33}, "top_over_an_adatom_on_the_perfect_sheet_eV": {"r²SCAN+rVV10": -1.25, "HSE06+rVV10": -1.43, "rev-vdW-DF2": -1.51, "RPBE": -1.13}}, "agreement": {"barrier_from_above": "The 4 functionals span 0.32 eV (28% of r²SCAN+rVV10's value), and agree on the sign.", "binding_energy": "The 4 functionals span 1.29 eV (22% of r²SCAN+rVV10's value), and agree on the sign.", "top_over_the_free_atom": "The 4 functionals span 1.36 eV (29% of r²SCAN+rVV10's value), and agree on the sign."}, "rates": {"about": "log₁₀ of the passages a second of an atom at the upper landing, by Arrhenius's law with an assumed, and not calculated, attempt frequency of 10¹³ per second. It leaves out getting away on the far side, and the atom's leaving by easier ways.", "at_100_C": {"r²SCAN+rVV10": -2.4, "HSE06+rVV10": -2.1, "rev-vdW-DF2": 1.1, "RPBE": -3.2, "spread_in_decades": 4.3}, "at_400_C": {"r²SCAN+rVV10": 4.5, "HSE06+rVV10": 4.6, "rev-vdW-DF2": 6.4, "RPBE": 4.0, "spread_in_decades": 2.4}}, "landing_from_above": {"height_A": 1.58, "nearest_neighbours_A": {"Mo": [2.56, 2.56, 3.24], "S": [2.57, 2.58]}, "guest_hirshfeld_moment_muB": 0.82, "guest_bader_charge_e": 1.1, "largest_move_of_a_sheet_atom_A": 0.38, "cell_moment_muB": {"r²SCAN+rVV10": 0.0, "HSE06+rVV10": 0.0, "rev-vdW-DF2": 0.0, "RPBE": 0.0}, "highest_filled_and_lowest_empty_level_from_the_upper_vacuum_eV": {"r²SCAN+rVV10": [-5.58, -5.06], "HSE06+rVV10": [-5.91, -5.03]}}, "top_of_the_path": {"height_A": 0.0, "nearest_neighbours_A": {"Mo": [2.27, 2.28, 2.88, 3.12], "S": [2.83, 2.83, 2.83, 2.83]}, "guest_hirshfeld_moment_muB": 0.01, "guest_bader_charge_e": 0.95, "largest_move_of_a_sheet_atom_A": 0.67, "cell_moment_muB": {"r²SCAN+rVV10": 2.0, "HSE06+rVV10": 2.0, "rev-vdW-DF2": 2.0, "RPBE": 2.0}, "highest_filled_and_lowest_empty_level_from_the_upper_vacuum_eV": {"r²SCAN+rVV10": [-5.83, -5.51], "HSE06+rVV10": [-6.14, -5.39]}, "energy_of_bending_the_sheet_alone_eV": 1.14}, "path": {"about": "From above to below, in r²SCAN+rVV10, without the finer mesh. Energies count from the landing from above, and the images' include the smearing's entropy.", "steps": [{"minimum_eV": 0.0, "height_A": 1.58, "nearest_neighbours_A": {"Mo": [2.56, 2.56, 3.24], "S": [2.57, 2.58]}}, {"hop": "climbed", "top_eV": 0.14, "images_height_A": [1.58, 1.55, 1.52, 1.5, 1.5], "images_eV": [0.0, 0.14, 0.07, 0.04, 0.03], "images_cell_moment_muB": [0.0, 0.0, 0.0, 0.0, 0.0]}, {"minimum_eV": 0.03, "height_A": 1.5, "nearest_neighbours_A": {"Mo": [2.58, 2.58, 2.58]}}, {"hop": "climbed", "top_eV": 1.17, "images_height_A": [1.5, 1.51, 0.8, 0.0, -0.7, -1.48, -1.5], "images_eV": [0.03, 0.21, 0.99, 1.19, 1.02, 0.19, 0.03], "images_cell_moment_muB": [0.0, 0.0, 0.0, 0.0, 0.0, 0.0, 0.0]}, {"minimum_eV": 0.03, "height_A": -1.5, "nearest_neighbours_A": {"Mo": [2.57, 2.57, 2.58]}}, {"hop": "a copy of another by symmetry", "top_eV": 0.14, "images_height_A": [-1.5, -1.5, -1.52, -1.55, -1.58], "images_eV": [0.03, 0.04, 0.07, 0.14, 0.0], "images_cell_moment_muB": [0.0, 0.0, 0.0, 0.0, 0.0]}, {"minimum_eV": 0.0, "height_A": -1.58, "nearest_neighbours_A": {"Mo": [2.56, 2.56, 3.24], "S": [2.57, 2.58]}}], "crosses_this_far_from_the_axis_A": 1.2, "higher_paths_tops_eV": [1.19, 1.69]}, "structures": {"about": "Cartesian positions in Å, from r²SCAN+rVV10, of the guest and of 24 of the sheet's atoms about its way.", "cell": [[15.132, 8.737, 0.0], [-15.132, 8.737, 0.0], [0.0, 0.0, 17.0]], "empty": ["Mo 3.30 -1.90 0.00", "Mo 1.60 0.91 0.00", "S 3.27 0.02 1.50", "S 3.27 0.02 -1.50", "Mo 5.02 0.98 0.00", "Mo -1.61 0.93 0.00", "Mo -3.36 3.86 0.00", "S -1.65 2.82 1.50", "S -1.65 2.82 -1.50", "Mo 0.00 3.81 0.00", "S 1.65 2.81 1.50", "S 1.65 2.81 -1.50", "S 0.00 5.78 1.49", "S 0.00 5.78 -1.49", "Mo 3.35 3.85 0.00", "Mo -3.30 -1.90 0.00", "S -1.61 -2.84 1.50", "S -1.61 -2.84 -1.50", "Mo 0.01 -1.84 0.00", "S 1.62 -2.84 1.50", "S 1.62 -2.84 -1.50", "Mo -5.02 0.98 0.00", "S -3.27 0.02 1.50", "S -3.27 0.02 -1.50"], "landing_from_above": ["Ti 0.00 0.88 1.54", "Mo 3.40 -1.95 -0.01", "Mo 1.93 1.06 -0.13", "S 3.41 0.00 1.45", "S 3.48 -0.09 -1.59", "Mo 5.10 0.94 -0.04", "Mo -1.93 1.07 -0.13", "Mo -3.37 3.90 0.01", "S -1.63 2.88 1.52", "S -1.71 3.00 -1.55", "Mo 0.00 3.91 -0.03", "S 1.62 2.88 1.52", "S 1.71 3.00 -1.55", "S 0.00 5.83 1.50", "S 0.00 5.86 -1.50", "Mo 3.37 3.90 0.01", "Mo -3.40 -1.95 -0.01", "S -1.72 -2.89 1.54", "S -1.67 -2.89 -1.47", "Mo 0.00 -2.01 0.09", "S 1.72 -2.89 1.54", "S 1.67 -2.89 -1.47", "Mo -5.10 0.94 -0.04", "S -3.41 0.00 1.45", "S -3.48 -0.09 -1.59"], "top_of_the_path": ["Ti 0.00 1.17 0.00", "Mo 3.47 -1.97 0.00", "Mo 2.27 0.97 0.00", "S 3.65 -0.11 1.58", "S 3.65 -0.11 -1.58", "Mo 5.23 0.91 0.00", "Mo -2.27 0.97 0.00", "Mo -3.37 3.91 0.00", "S -1.69 2.90 1.48", "S -1.69 2.90 -1.48", "Mo 0.00 4.05 0.00", "S 1.68 2.90 1.48", "S 1.68 2.90 -1.48", "S 0.00 5.93 1.52", "S 0.00 5.93 -1.52", "Mo 3.37 3.91 0.00", "Mo -3.46 -1.97 0.00", "S -1.69 -2.85 1.50", "S -1.69 -2.85 -1.50", "Mo 0.00 -1.95 0.00", "S 1.69 -2.85 1.50", "S 1.69 -2.85 -1.50", "Mo -5.23 0.91 0.00", "S -3.64 -0.11 1.58", "S -3.64 -0.11 -1.57"]}, "notes_on_the_results": {"doubts": ["The program couldn't confirm that the top is a first-order saddle."]}, "run_times": ["relaxation with r²SCAN+rVV10 in our DFT code (3 atoms): 6 s on 8 vCPUs (AMD EPYC).", "starting structures, relaxed by the learned potential PET-MAD-S 1.6 (79 atoms): 60 s on 4 vCPUs (AMD EPYC).", "r²SCAN+rVV10 relaxations in our DFT code, with searches for lower electronic states, 23 runs (79 to 80 atoms): 336 to 2,340 s each on 16 vCPUs (AMD EPYC, AMD EPYC 9755, Intel Xeon).", "a search for resting places and paths, by the learned potential PET-MAD-S 1.6 (80 atoms): 1,066 s on 8 vCPUs (AMD EPYC).", "r²SCAN+rVV10 climbing elastic band in our DFT code, with a search for lower electronic states at its top, 8 runs (80 atoms): 1,522 to 9,771 s each on 16 vCPUs (AMD EPYC, Intel Xeon).", "single points in our DFT code, with searches for lower electronic states, by r²SCAN+rVV10, rev-vdW-DF2, RPBE, 5 runs (1 to 80 atoms): 459 to 2,764 s each on 16 vCPUs (AMD EPYC, Intel Xeon, Intel Xeon Platinum 8375C).", "HSE06+rVV10 single point in our DFT code, started from r²SCAN+rVV10's, with searches for lower electronic states, 3 runs (1 to 80 atoms): 15 to 117 s each on one H100.", "single points in our DFT code, with searches for lower electronic states, by r²SCAN+rVV10 (79 atoms): 582 s on 16 vCPUs (Intel Xeon).", "r²SCAN+rVV10 single points of the free atom in our DFT code, from 2 starts of its spin, with searches for lower electronic states (1 atoms): 104 s on 8 vCPUs (AMD EPYC).", "rev-vdW-DF2 single points of the free atom in our DFT code, from 2 starts of its spin, with searches for lower electronic states (1 atoms): 72 s on 8 vCPUs (AMD EPYC).", "RPBE single points of the free atom in our DFT code, from 2 starts of its spin, with searches for lower electronic states (1 atoms): 42 s on 8 vCPUs (AMD EPYC).", "HSE06+rVV10 single points of the free atom in our DFT code, from 2 starts of its spin, with searches for lower electronic states (1 atoms): 213 s on 8 vCPUs (AMD EPYC).", "HSE06+rVV10 single point in our DFT code, started from r²SCAN+rVV10's, with searches for lower electronic states (79 atoms): 69 s on one H200.", "r²SCAN+rVV10 relaxation of the solid metal in our DFT code (2 atoms): 10 s on 8 vCPUs (AMD EPYC)."]}